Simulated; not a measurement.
{"formula": "SrNi(SeO4)2", "space_group": "R-3", "property": "band gap and magnetic moments under pressure", "method": {"name": "r²SCAN+U (U = 2.4 eV on Ni), from cells of slightly less and more volume with the shape and atoms relaxed, at 0 K", "program": "dft", "known_error": "In our tests of r²SCAN on nine mostly stiff crystals without moments, the gap's dE/d ln V was on average 1.0 eV from the measured one and its dE/dP 7 meV per GPa, though a soft crystal's error per GPa can be many times that, and those tests say nothing of a magnet's slopes."}, "notes": ["The remaining notes are on the crystal's structure and ground state.", "In our tests on oxides of divalent Mn or Ni, the gap in r²SCAN with a U was mostly too narrow, by up to 1.8 eV.", "r²SCAN+U can choose the wrong magnetic order, or give one to a crystal that really has none."], "caution": "Some of these results are doubtful; see the notes after them.", "values": {"gap_slope_with_pressure_meV_per_GPa": 5.6, "gap_slope_with_log_volume_eV": -0.33, "least_direct_gap_slope_with_log_volume_eV": -0.63, "log_moment_slope_with_log_volume": -0.01, "hydrostatic_bulk_modulus_GPa": 58.7}, "structure": {"cell": {"a": 4.925, "c": 21.7}, "sites": [["Sr", "3a", 0, 0, 0], ["Ni", "3b", 0, 0, 0.5], ["Se", "6c", 0, 0, 0.244], ["O", "6c", 0, 0, 0.32], ["O", "18f", 0.0028, 0.3239, 0.2234]], "relaxed_in": "r²SCAN+U (U = 2.4 eV on Ni)", "starting_structure": "a calculated one from the Alexandria database"}, "ground_state": {"method": "r²SCAN+U", "program": "dft", "energy_above_hull_meV_per_atom": 48, "band_gap_eV": 3.86, "magnetic_order": "ferromagnetic", "kind_of_order_is_decided_in_this_method": false}, "notes_on_the_results": {"notes": ["With 2% less and more volume (steps of 0.02 in ln V), and the shape and atoms relaxed, in the same magnetic order, the pressure changes by +1.25 and −1.10 GPa, which is a bulk modulus of 58.7 GPa. Each 1% of volume changes a by 0.21% and c by 0.59%.", "The r²SCAN+U gap changes by +5 meV when squeezed and by −8 meV when stretched, so dE/d ln V is −0.33 eV and dE/dP is 5.6 meV per GPa.", "The least direct gap changes by +11 meV when squeezed and by −14 meV when stretched, so its dE/d ln V is −0.63 eV and its dE/dP is 10.7 meV per GPa.", "The integral of the spin density's size, which is 0.17 μB per atom, changes by +0.02% when squeezed and by −0.02% when stretched, so d ln m/d ln V is −0.01. The net moment doesn't change.", "A slope of under 1 eV in the volume is within the method's error, so even its sign is unsure.", "The remaining notes are on the crystal's structure and ground state.", "The magnetic order is undecided, since the lowest states are too close to rank with confidence.", "The gap depends on the order: in r²SCAN+U and on the same k-points, another state, with opposed spins and no net moment, has a gap that is 0.06 eV wider."]}, "run_times": {"this_property": ["r²SCAN+U relaxation in a fixed cell, 5 runs (12 atoms, 256 k-points, spin-polarised): from 13 s (2 steps) to 23 s (4 steps) on 16 vCPUs (AMD EPYC), summing to 86 s.", "r²SCAN+U single point with band energies, 3 runs (12 atoms, 256 k-points, bands at 50 k-points, spin-polarised): 11 to 14 s each on 16 vCPUs (AMD EPYC), summing to 37 s.", "Together these used 33 vCPU-minutes."]}}